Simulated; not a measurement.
{"formula": "BaLa5Sn3", "space_group": "P6_3/mcm", "property": "magnetic ground state among collinear orders", "method": {"name": "r²SCAN", "program": "dft", "known_error": "On metals with no moment on V to Ni or in an f shell in our tests, it told rightly whether a magnet has a net moment or is an antiferromagnet in 4 of 7, gave moments to 7 of 18 that have no magnetic order, and made weak magnets' moments several times too large. Its competing phases and elements may have used any of our builds. Put on one zero, their energies agreed within 0.13 meV per atom in nine of ten, but about one magnetic run in fifty ended in another state."}, "notes": ["The moments are spins alone, and a site's is that within a sphere whose radius is about 0.4 of its atom's shortest bond.", "A label such as La1 counts that element's sites, in the structure's order.", "The values with spin–orbit coupling rest on a further run, with no atom moved and the spins started along c. All the others leave it out.", "The polarisation is averaged over about 0.1 eV.", "r²SCAN can give a metal moments that are too large, or that the real one lacks, and can choose the wrong order."], "caution": "Some of these results are doubtful; see the notes after them.", "structure": {"cell": {"a": 9.949, "c": 7.034}, "sites": [["Ba", "2b", 0, 0, 0], ["La", "4d", "1/3", "2/3", 0], ["La", "6g", 0.3378, 0, 0.25], ["Sn", "6g", 0.6631, 0, 0.25]], "relaxed_in": "r²SCAN", "starting_structure": "a calculated one from the Alexandria database"}, "values": {"magnetic_order": "ferromagnetic", "kind_of_order_is_decided_in_this_method": true, "net_moment_μB_per_formula_unit": 3.93, "magnetisation_T": 0.15, "site_moments_μB": {"Ba": 0.13, "La1": 0.62, "La2": 0.25, "Sn": -0.07}, "spin_polarisation_at_fermi_level_percent": 23, "with_spin_orbit": {"sizes_of_spin_moments_μB": {"Ba": 0.17, "La": {"from": 0.27, "to": 0.64}}, "net_spin_moment_μB_per_formula_unit": 4.15}, "without_it_on_the_same_k_points": {"sizes_of_spin_moments_μB": {"Ba": 0.17, "La": {"from": 0.27, "to": 0.64}}, "net_spin_moment_μB_per_formula_unit": 4.15}, "list_of_orders": [{"order": "parallel spins", "energy_meV_per_magnetic_atom": 0}, {"order": "spins opposed in none of the La1–La1 pairs at 3.52 Å and all at 5.74 Å (0.7 μB on only 2/5 of the La)", "energy_meV_per_magnetic_atom": 25}, {"order": "spins opposed in all of the La1–La1 pairs at 3.52 Å and none at 5.74 Å (0.4 μB on only 2/5 of the La)", "energy_meV_per_magnetic_atom": 98}, {"order": "spins opposed in all of the La1–La1 pairs at 3.52 Å and all at 5.74 Å (0.4 μB on only 2/5 of the La)", "energy_meV_per_magnetic_atom": 119}]}, "ground_state": {"method": "r²SCAN", "program": "dft", "energy_above_hull_meV_per_atom": 40}, "notes_on_the_results": {"notes": ["By their coarse meshes of k-points, the list's energies can be several meV off.", "This is the lowest state found from 11 collinear starts. The list's distances and energies, per magnetic atom, are from rougher runs with fewer k-points, on the structure relaxed from parallel spins. With the two compared states relaxed and with the full k-points, the best other state lies 27 meV per magnetic atom higher. The list leaves out the state without moments, which lies at +155. The atoms that count as magnetic here are 2/5 of the La."]}}